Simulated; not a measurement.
{"formula": "BaSc2O4", "space_group": "Fd-3m", "property": "band gap under pressure", "method": {"name": "r²SCAN, from cells of slightly less and more volume with the shape and atoms relaxed, at 0 K", "program": "dft", "known_error": "In our tests of r²SCAN on nine mostly stiff crystals without moments, the gap's dE/d ln V was on average 1.0 eV from the measured one and its dE/dP 7 meV per GPa, though a soft crystal's error per GPa can be many times that."}, "notes": ["The remaining notes are on the crystal's structure and ground state.", "The gap in r²SCAN is typically 20 to 30% too narrow, by our tests."], "caution": "Some of these results are doubtful; see the notes after them.", "values": {"gap_slope_with_pressure_meV_per_GPa": 4.9, "gap_slope_with_log_volume_eV": -0.65, "least_direct_gap_slope_with_log_volume_eV": -1.67, "hydrostatic_bulk_modulus_GPa": 130}, "structure": {"origin_choice": 2, "cell": {"a": 9.443}, "sites": [["Ba", "8a", 0.125, 0.125, 0.125], ["Sc", "16d", 0.5, 0.5, 0.5], ["O", "32e", 0.2736, 0.2736, 0.2736]], "relaxed_in": "r²SCAN", "starting_structure": "a guess, made by putting other elements into a known structure and scaling its cell"}, "ground_state": {"method": "r²SCAN", "program": "dft", "energy_above_hull_meV_per_atom": 116, "band_gap_eV": 3.65, "magnetic_order": "none"}, "notes_on_the_results": {"notes": ["With 2% less and more volume (steps of 0.02 in ln V), and the shape and atoms relaxed, the pressure changes by +2.72 and −2.50 GPa, which is a bulk modulus of 130 GPa.", "The r²SCAN gap changes by +11 meV when squeezed and by −15 meV when stretched, so dE/d ln V is −0.65 eV and dE/dP is 4.9 meV per GPa.", "The least direct gap changes by +32 meV when squeezed and by −35 meV when stretched, so its dE/d ln V is −1.67 eV and its dE/dP is 12.8 meV per GPa.", "A slope of under 1 eV in the volume is within the method's error, so even its sign is unsure.", "The remaining notes are on the crystal's structure and ground state.", "The crystal lies 116 meV per atom above another structure of this formula, a measured one (COD 1001251) in space group C2/c."]}, "run_times": {"this_property": ["r²SCAN relaxation in a fixed cell, 3 runs (14 atoms, 6×6×6 k-mesh): from 6 s (1 step) to 12 s (3 steps) on 16 vCPUs (AMD EPYC), summing to 26 s.", "r²SCAN single point with band energies, 3 runs (14 atoms, 4×4×4 k-mesh, bands at 22 k-points): 13 to 16 s each on 4 vCPUs (AMD EPYC), summing to 43 s.", "Together these used 9.8 vCPU-minutes."]}}